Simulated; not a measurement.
{"formula": "Pd3BiP", "space_group": "Pnma", "property": "orbital make-up of the electronic states", "method": {"name": "r²SCAN, with Löwdin's projections of the states", "program": "our DFT code", "known_error": "In our tests on 61 crystals, our DFT code and VASP agreed within 0.05 eV on a centre and 1 point on a share nine times in ten, but another choice of orbitals often changes a share by 10 to 60% of itself, and typically moves a centre by 0.1 eV, or by 0.3 for an early metal's d and 0.7 for a metal's p."}, "notes": ["Our DFT code projects the states on free atoms' orbitals, made orthogonal by Löwdin's method, and our own script averages over energy, so counts and shares are approximate.", "A shell's centre is the mean energy of the middle 80% of its filled states, over all its element's atoms, and its marks are the means around their 10% and 90% points. Its count includes its share of the bonds, so a formally empty shell has one too.", "Energies are from the Fermi level, and states are counted down to −12 eV, or −17 for Bi 6s, Bi 6p and P 3p. A shell may have gaps between its marks, so its centre is a mean and needn't be a level. Weight in a distant band can pull a mark far out, and the centre too.", "Densities of states are of both spins, and are converged to about 5%, except beside narrow peaks and in dips. Those at the Fermi level are averaged over about 0.1 eV, so beside a steep edge they take in its tail.", "The rest of the states lies in shells that aren't named, such as most elements' outer s, or in no orbital, as between the atoms. Most metals' empty p shells aren't projected on, so their neighbours' counts and shares take in part of that weight.", "These states are calculated without spin–orbit coupling, which would split Bi 6p."], "structure": {"cell": {"a": 8.685, "b": 3.794, "c": 10.635}, "sites": [["Pd", "4c", 0.0628, 0.25, 0.1995], ["Pd", "4c", 0.193, 0.25, 0.7754], ["Pd", "4c", 0.4062, 0.25, 0.0611], ["Bi", "4c", 0.3389, 0.25, 0.4981], ["P", "4c", 0.4529, 0.25, 0.8395]], "relaxed_in": "r²SCAN", "starting_structure": "a calculated one from the Alexandria database"}, "values": {"filled_shells": {"Pd 4d": {"electrons_per_atom": 9.2, "centre_eV": -3.27, "lower_mark_eV": -5.4, "upper_mark_eV": -1.6}, "Bi 6s": {"electrons_per_atom": 1.9, "centre_eV": -10.84, "lower_mark_eV": -12.6, "upper_mark_eV": -3.2}, "Bi 6p": {"electrons_per_atom": 3.0, "centre_eV": -3.48, "lower_mark_eV": -6.3, "upper_mark_eV": -0.6}, "P 3p": {"electrons_per_atom": 3.5, "centre_eV": -4.94, "lower_mark_eV": -6.7, "upper_mark_eV": -0.7}}, "states_at_the_fermi_level_per_eV_per_atom": 0.45, "mean_states_per_eV_per_atom_in_ranges_from_the_fermi_level": {"−1.5 to 0 eV": 0.55, "−0.3 to 0 eV": 0.39, "0 to 0.3 eV": 0.39, "0 to 1.5 eV": 0.38}, "shares_at_the_fermi_level_percent": {"Pd 4d": 40, "P 3p": 26, "Bi 6p": 21, "Bi 6s": 2, "the rest": 11}, "states_at_the_fermi_level_per_eV_per_atom_of_its_element": {"Pd 4d": 0.3, "Bi 6s": 0.041, "Bi 6p": 0.48, "P 3p": 0.59}}, "ground_state": {"method": "r²SCAN", "program": "our DFT code", "energy_above_hull_meV_per_atom": 63, "magnetic_order": "none"}, "notes_on_the_results": {"notes": ["Within 1.5 eV of the Fermi level the density of states, per eV and atom and averaged over about 0.1 eV, is highest (0.69) at −0.75 eV. Within 1.5 eV of the Fermi level it is lowest (0.29) at +0.85 eV."]}, "run_times": {"this_property": ["Our DFT code, r²SCAN single point with density of states (20 atoms, 144 k-points, 952-point k-mesh for the density of states): 2.3 min on 16 vCPUs (Intel Xeon)."]}}